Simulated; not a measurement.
{"formula": "SrCa2V2O8", "space_group": "R-3", "property": "surface energy and band edges", "of": {"face": "(0 0 0 1)", "termination": "Ca, with 3 O at 0.59 Å beneath it as cut"}, "method": {"name": "r²SCAN on a slab, with HSE06 for the band edges that are marked so", "program": "dft", "known_error": "In our tests on ten faces, ionisation energies were on average 0.4 eV off in HSE06 and 0.8 in r²SCAN, and up to 1.1 and 1.7 too low (MgO), and seven faces' affinities 0.3 and 0.4 eV off on average, and up to 0.9 and 1.2; the surface energy is untested."}, "notes": ["The cut breaks 22.8 Ca–O (2.47 Å) bonds per nm², for the two new faces together.", "The slab is bare and stoichiometric. A learned potential (PET-OMat) chose its cut and starting positions, from which r²SCAN relaxed it, with its middle held. A reconstruction may have been missed.", "The remaining notes are on the crystal's structure and ground state.", "In our tests on thirteen oxides of pentavalent V, the gap in r²SCAN was from 13% narrower than the measured one to 30% wider, and more often wider."], "values": {"surface_energy_J_per_m2": 0.79, "ionisation_energy_eV": 5.31, "electron_affinity_eV": 1.22, "ionisation_energy_hse06_eV": 6.01, "electron_affinity_hse06_eV": 0.69, "gap_at_face_eV": 4.09, "tensile_surface_stress_averaged_over_directions_N_per_m": -0.2, "outer_atoms_move_out_from_slab_middle_A": {"Ca": -0.23}}, "structure": {"cell": {"a": 5.518, "c": 19.304}, "sites": [["Sr", "3a", 0, 0, 0], ["Ca", "6c", 0, 0, 0.1988], ["V", "6c", 0, 0, 0.4084], ["O", "6c", 0, 0, 0.3213], ["O", "18f", 0.0032, 0.427, 0.2296]], "relaxed_in": "r²SCAN", "starting_structure": "a calculated one, made by putting other elements into a structure from the Materials Project or the Crystallography Open Database and relaxing it with the learned potential PET-OMat", "slab": {"atoms": 39, "thickness_A": 19.3, "surface_cell": {"a": 5.52, "b": 5.52, "gamma": 120.0}}}, "ground_state": {"method": "r²SCAN", "program": "dft", "energy_above_hull_meV_per_atom": 0, "magnetic_order": "none"}, "run_times": {"this_property": ["The learned potential PET-OMat, first guess at the structure, which DFT may not use (13 atoms): 10 s on 4 vCPUs (AMD EPYC).", "The learned potential PET-OMat, screening and relaxations of candidate slabs, 3 runs (at most 128 atoms): from 2.5 min (1 face) to 8.7 min (15 faces) on 16 vCPUs (AMD EPYC), summing to 14 min.", "r²SCAN relaxation in a fixed cell, 6 runs (cell with vacuum): from 7 s (26 atoms, 9 k-points, 5 steps) to 42 s (65 atoms, 9 k-points, 6 steps) on 16 vCPUs (AMD EPYC), summing to 2.5 min.", "r²SCAN single point, 5 runs (cell with vacuum): from 15 s (39 atoms, 12 k-points) to 31 s (65 atoms, 12 k-points) on 16 vCPUs (AMD EPYC), summing to 1.9 min.", "r²SCAN single point, 7 runs: from 5 s (13 atoms, 4×4×4 k-mesh) to 27 s (39 atoms, 6 k-points, cell with vacuum) on 4 vCPUs (AMD EPYC), summing to 88 s.", "r²SCAN single point with band energies, 3 runs (cell with vacuum): from 17 s (39 atoms, 16 k-points, bands at 14 k-points) to 75 s (65 atoms, 12 k-points, bands at 29 k-points) on 16 vCPUs (AMD EPYC), summing to 2.7 min.", "r²SCAN single point with band energies, 2 runs (13 atoms, bands at 1 k-point): 5 s (32 k-points) and 6 s (50 k-points) on 4 vCPUs (AMD EPYC).", "HSE06 single point with band energies (13 atoms, 32 k-points, bands at 2 k-points): 16 s on 16 vCPUs (AMD EPYC).", "HSE06 single point, 3 runs (cell with vacuum): from 22 s (26 atoms, 9 k-points) to 94 s (52 atoms, 6 k-points) on 16 vCPUs (AMD EPYC), summing to 2.9 min.", "Together these used 6.6 vCPU-hours.", "These runs were for 3 cuts of its faces together."]}}